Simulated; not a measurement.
{"series": "Pb on Zn in InGaZnO₄", "what_changes": "the dopant's concentration, and with it the shape of its ordered array", "about": "These values are gathered from the members' own records, and the series may have further members that aren't given here. A pair of members is compared in the methods that have both. The methods disagree on it if two put it in opposite orders, each by more than any stated margin, and it's otherwise too close to tell if one is within that margin. Signs are counted likewise. A percentage is null where the mean size is within the margin. Agreement between methods doesn't show that they're right.", "quantities": [{"quantity": "free electrons for each dopant, with holes negative", "methods_and_checks": ["Plane-wave PAW calculations in VASP 6.6.1 (our patched build) of ordered supercells with the undoped lattice, on r²SCAN's structures (with rVV10 in a layered host), with no spin–orbit coupling. Our own script unfolds their bands onto the host's."], "members": [{"member": "6.25% of the Zn sites (7.7×10²⁰ cm⁻³)", "note": "In r²SCAN, TASK and LAK a band edge isn't well defined.", "r²SCAN": 0.0, "TASK": 0.0, "LAK": 0.0}, {"member": "11.1% of the Zn sites (1.4×10²¹ cm⁻³)", "note": "In HSE06, r²SCAN, TASK and LAK a band edge isn't well defined.", "HSE06": 0.0, "r²SCAN": 0.0, "TASK": 0.0, "LAK": 0.0}, {"member": "25% of the Zn sites (3.1×10²¹ cm⁻³)", "note": "In HSE06, r²SCAN, TASK and LAK a band edge isn't well defined.", "HSE06": 0.0, "r²SCAN": 0.0, "TASK": 0.0, "LAK": 0.0}], "agreement": {"margin": 0.15, "all methods": {"on_each_member's_sign": {"agree": 0, "disagree": 0, "too_close_to_tell": 3}, "on_each_pair's_order": {"agree": 0, "disagree": 0, "too_close_to_tell": 3}}, "TASK against r²SCAN": {"on_each_member's_sign": {"agree": 0, "disagree": 0, "too_close_to_tell": 3}, "on_each_pair's_order": {"agree": 0, "disagree": 0, "too_close_to_tell": 3}, "mean_difference": 0.0, "mean_absolute_difference_as_percent_of_the_mean_size": null, "mean_absolute_difference_in_changes_between_members_as_percent_of_their_mean_size": null}, "LAK against r²SCAN": {"on_each_member's_sign": {"agree": 0, "disagree": 0, "too_close_to_tell": 3}, "on_each_pair's_order": {"agree": 0, "disagree": 0, "too_close_to_tell": 3}, "mean_difference": 0.0, "mean_absolute_difference_as_percent_of_the_mean_size": null, "mean_absolute_difference_in_changes_between_members_as_percent_of_their_mean_size": null}, "HSE06 against r²SCAN": {"on_each_member's_sign": {"agree": 0, "disagree": 0, "too_close_to_tell": 2}, "on_each_pair's_order": {"agree": 0, "disagree": 0, "too_close_to_tell": 1}, "mean_difference": 0.0, "mean_absolute_difference_as_percent_of_the_mean_size": null, "mean_absolute_difference_in_changes_between_members_as_percent_of_their_mean_size": null}}}, {"quantity": "the gap between the cell's own filled and empty bands, at the undoped lattice, in eV", "methods_and_checks": ["Plane-wave PAW calculations in VASP 6.6.1 (our patched build) of ordered supercells with the undoped lattice, on r²SCAN's structures (with rVV10 in a layered host), with no spin–orbit coupling. Our own script unfolds their bands onto the host's. It's over the k-points that were run, and counts the dopant's own bands. It's negative where they overlap, and isn't given where the carriers are clearly free or a band is partly filled. "], "members": [{"member": "6.25% of the Zn sites (7.7×10²⁰ cm⁻³)", "note": "In r²SCAN, TASK and LAK a band edge isn't well defined.", "r²SCAN": 0.919, "TASK": 1.626, "LAK": 1.087}, {"member": "11.1% of the Zn sites (1.4×10²¹ cm⁻³)", "note": "In HSE06, r²SCAN, TASK and LAK a band edge isn't well defined.", "HSE06": 1.742, "r²SCAN": 1.078, "TASK": 1.786, "LAK": 1.255}, {"member": "25% of the Zn sites (3.1×10²¹ cm⁻³)", "note": "In HSE06, r²SCAN, TASK and LAK a band edge isn't well defined.", "HSE06": 1.95, "r²SCAN": 1.292, "TASK": 1.984, "LAK": 1.481}], "agreement": {"margin": 0.01, "all methods": {"on_each_member's_sign": {"agree": 3, "disagree": 0}, "on_each_pair's_order": {"agree": 3, "disagree": 0}}, "TASK against r²SCAN": {"on_each_member's_sign": {"agree": 3, "disagree": 0}, "on_each_pair's_order": {"agree": 3, "disagree": 0}, "mean_difference": 0.702, "mean_absolute_difference_as_percent_of_the_mean_size": 64.1, "mean_absolute_difference_in_changes_between_members_as_percent_of_their_mean_size": 4.3}, "LAK against r²SCAN": {"on_each_member's_sign": {"agree": 3, "disagree": 0}, "on_each_pair's_order": {"agree": 3, "disagree": 0}, "mean_difference": 0.178, "mean_absolute_difference_as_percent_of_the_mean_size": 16.2, "mean_absolute_difference_in_changes_between_members_as_percent_of_their_mean_size": 5.6}, "HSE06 against r²SCAN": {"on_each_member's_sign": {"agree": 2, "disagree": 0}, "on_each_pair's_order": {"agree": 1, "disagree": 0}, "mean_difference": 0.661, "mean_absolute_difference_as_percent_of_the_mean_size": 55.8, "mean_absolute_difference_in_changes_between_members_as_percent_of_their_mean_size": 2.8}}}, {"quantity": "the lattice's mean linear strain over the dopants' density, in Å³", "methods_and_checks": ["r²SCAN in VASP 6.6.1 (our patched build): the stress of an ordered supercell, relaxed at the undoped lattice, over the host's stiffness. Against measured lattices, for 17 dopants in Si, Ge, diamond, GaAs, GaSb and two oxides, the median error in the strain over the dopants' density was 0.25 Å³, or 9%, with every sign right, which passed our check. In those oxides, Nb's in SrTiO₃ was 1% too large, and Sn's in In₂O₃ 37% too small. It has no layered host."], "members": [{"member": "6.25% of the Zn sites (7.7×10²⁰ cm⁻³)", "note": "In r²SCAN, TASK and LAK a band edge isn't well defined.", "r²SCAN": 5.02}, {"member": "11.1% of the Zn sites (1.4×10²¹ cm⁻³)", "note": "In HSE06, r²SCAN, TASK and LAK a band edge isn't well defined.", "r²SCAN": 4.93}, {"member": "25% of the Zn sites (3.1×10²¹ cm⁻³)", "note": "In HSE06, r²SCAN, TASK and LAK a band edge isn't well defined.", "r²SCAN": 5.2}]}]}